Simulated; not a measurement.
{"formula": "La6NiRuIn2", "space_group": "R-3", "property": "Mössbauer parameters", "of": {"nucleus": "99Ru"}, "method": {"name": "r²SCAN", "program": "dft", "known_error": "In our tests its isomer shifts missed 11 measured ones by 0.06 mm/s on average, of a range of 1.9."}, "notes": ["The parameters are for atoms at rest. Velocities are for the γ ray of 89.4 keV. The coupling is eQVzz, for the excited level's tabulated quadrupole moment Q of +231 mb (Stone, IAEA, INDC(NDS)-0833, 2021).", "The isomer shift is against Ru metal, from the density at the nucleus by a straight line that is fitted to the measured shifts of 11 sites. Four of those are complex ions, which we calculated in salts of our own choice. We haven't compared this nucleus's calculated couplings with measured ones.", "Spin–orbit coupling is left out, which can move the gradients at and beside In. In our tests it moved some heavy elements' by next to nothing, and Bi's in Bi₂Se₃ by over half."], "structure": {"cell": {"a": 7.726, "c": 18.456}, "sites": [["La", "18f", 0.0008, 0.439, 0.2502], ["Ni", "3a", 0, 0, 0], ["Ru", "3b", 0, 0, 0.5], ["In", "6c", 0, 0, 0.2479]], "relaxed_in": "r²SCAN", "starting_structure": "a calculated one from the Alexandria database"}, "values": {"sites": {"Ru": {"isomer_shift_mm_per_s": 0.28, "quadrupole_coupling_mm_per_s": 0.06, "Vzz_1e21_V_per_m2": 0.8, "asymmetry": 0.02, "Vzz_axis": "along c"}}}, "ground_state": {"method": "r²SCAN", "program": "dft", "energy_above_hull_meV_per_atom": 66, "magnetic_order": "none"}, "notes_on_the_results": {"notes": ["By Löwdin's projections, Ru's d orbitals hold 7.55 electrons, and dxy + dx²−y² − (dxz + dyz)/2 − dz² is −0.01, with z along the axis of Vzz. These counts move charge from anions to cations, so they compare only between sites with like neighbours, and to about 0.03 electron. A positive imbalance makes Vzz more positive, but uneven p orbitals, which aren't counted, often outweigh it.", "The remaining notes are on the crystal's structure and ground state.", "The crystal's relaxation began in space group P-1 with 10 atoms in the primitive cell, and ended within 0.03 Å of the higher symmetry of space group R-3."]}, "run_times": {"this_property": ["r²SCAN single point with electric field gradients, 2 runs (10 atoms): 50 s (9×9×9 k-mesh) and 93 s (11×11×11 k-mesh) on 16 vCPUs (AMD EPYC).", "r²SCAN single point (10 atoms, 7×7×7 k-mesh): 50 s on 16 vCPUs (AMD EPYC).", "Together these used 51 vCPU-minutes."]}}